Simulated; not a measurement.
{"formula": "RbNiI3", "space_group": "P6_3/mmc", "property": "relaxed structure and formation energy", "method": {"name": "r²SCAN+U+rVV10 (U = 2.4 eV on Ni)", "program": "our DFT code", "known_error": "On oxides and halides with a U in our tests, it missed measured formation enthalpies by 0.03 eV per atom and volumes by 2% on average. Its competing phases and elements may have used any of our builds. Put on one zero, their energies agreed within 0.13 meV per atom in nine of ten, but about one magnetic run in fifty ended in another state."}, "notes": ["A learned potential took the relaxation's first steps, and DFT finished it. No distortion of lower symmetry was looked for, except any that an order of spins or orbitals brings, so the crystal may be unstable against one.", "The values with spin–orbit coupling rest on a further run, with no atom moved and the spins started along c. All the others leave it out. In our tests on six compounds, our DFT code and VASP differed by 0.01 eV per atom on average in the coupling's effect on the formation energy.", "The hull is built from a list of measured and predicted phases of these elements, in the same method. Most of those were relaxed by a learned potential and then loosely by DFT, which in a few left the potential's cell as it was.", "The energies of the metals with a U, and of O₂, F₂ and Cl₂, each have a shift that is fitted to measured formation enthalpies.", "The formation energy is relative to bcc Rb, Ni's fitted energy and solid I₂.", "Our list of phases has no other structure of this formula, so none was compared.", "Its gap is called direct or indirect in the zone of the magnetic cell, which is twice as large as the crystal's primitive cell and folds its bands.", "In our tests on five chlorides and bromides, the gap in r²SCAN with a U was up to 1.5 eV too narrow.", "With spin–orbit coupling a gap in r²SCAN+U+rVV10 is usually too narrow, so it needn't be nearer the real one than the gap without.", "r²SCAN+U+rVV10 can choose the wrong magnetic order, or give one to a crystal that really has none."], "caution": "Some of these results are doubtful; see the notes after them.", "structure": {"cell": {"a": 7.868, "c": 6.669}, "sites": [["Rb", "2c", "1/3", "2/3", 0.25], ["Ni", "2a", 0, 0, 0], ["I", "6h", 0.8379, 0.6758, 0.25]], "relaxed_in": "r²SCAN+U+rVV10 (U = 2.4 eV on Ni)", "before_relaxation": {"source": "a guess, made by putting other elements into another crystal's structure, and relaxing or resizing it with learned potentials", "space_group": "P6_3/mmc", "cell": {"a": 8.031, "c": 6.763}, "sites": [["Rb", "2c", "1/3", "2/3", 0.25], ["Ni", "2a", 0, 0, 0], ["I", "6h", 0.8418, 0.6836, 0.25]]}}, "values": {"formation_energy_eV_per_atom": -0.828, "energy_above_hull_meV_per_atom": 26, "band_gap_eV": 1.74, "gap_is_direct": true, "least_direct_gap_eV": 1.74, "density_g_per_cm3": 4.88, "volume_Å3_per_atom": 35.75, "magnetic_order": "antiferromagnetic", "kind_of_order_is_decided_in_this_method": true, "net_moment_μB_per_formula_unit": 0.0, "formation_energy_with_spin_orbit_eV_per_atom": -0.813, "band_gap_with_spin_orbit_eV": 1.64, "dimensions_of_bonding": 3, "is_polar": false, "nearest_neighbours_Å": {"Ni–I": 2.77, "Rb–I": 3.93}, "neighbours": {"Rb": "12 I (6 at 3.93 and 6 at 4.07 Å) [RbI₁₂ anticuboctahedron]", "Ni": "6 I at 2.77 Å [NiI₆ octahedron]", "I": "2 Ni at 2.77 Å (74° apart) and 4 Rb (2 at 3.93 and 2 at 4.07 Å)"}, "shortest_distances_of_other_pairs_Å": {"Ni–Ni": 3.33}, "lowest_mixture_of_other_formulas": [{"formula": "NiI2", "space_group": "R-3m", "share_of_atoms": 0.6, "formation_energy_eV_per_atom": -0.283, "structure_is_from": "the Materials Project"}, {"formula": "RbI", "space_group": "Fm-3m", "share_of_atoms": 0.4, "formation_energy_eV_per_atom": -1.71, "structure_is_from": "the Materials Project"}], "energy_above_that_mixture_meV_per_atom": 26}, "notes_on_the_results": {"notes": ["Through its 6 I, Ni shares faces with 2 Ni. That count leaves out Rb.", "The relaxed crystal is itself among the listed phases, one built by analogy with a form of CsNiI₃.", "Occupations of the d shells' natural orbitals, out of 1 for each spin, with U = 2.4 eV on Ni: Ni, majority 1.00 × 5 and minority 1.00 × 3, 0.25 × 2.", "Its band edges weren't searched for again with spin–orbit coupling, so its gap with that may be too wide."]}, "run_times": {"relaxation_and_ground_state": ["The learned potential PET-OMat, first guess at the structure, which DFT may not use (10 atoms): 8 s on 4 vCPUs (AMD EPYC).", "Our DFT code, r²SCAN+U+rVV10 single point, 6 runs: from 8 s (10 atoms, 36 k-points, light settings) to 38 s (20 atoms, 18 k-points, spin-polarised, light settings) on 4 vCPUs (Intel Xeon), summing to 2.0 min.", "Our DFT code, r²SCAN+U+rVV10 single point, 3 runs (20 atoms, 32 k-points, spin-polarised, light settings): 13 to 57 s each on 16 vCPUs (Intel Xeon), summing to 88 s.", "Our DFT code, r²SCAN+U+rVV10 relaxation, 4 runs (spin-polarised): from 12 s (10 atoms, 150 k-points, 2 steps) to 55 s (20 atoms, 108 k-points, 4 steps) on 16 vCPUs (Intel Xeon), summing to 1.7 min.", "Our DFT code, r²SCAN+U+rVV10 single point with band energies, 3 runs (20 atoms, spin-polarised): from 17 s (8 k-points, bands at 10 k-points) to 54 s (108 k-points, bands at 36 k-points) on 16 vCPUs (Intel Xeon), summing to 2.1 min.", "Our DFT code, r²SCAN+U+rVV10+SOC single point with band energies (20 atoms, 8 k-points, bands at 10 k-points): 34 s on 16 vCPUs (AMD EPYC).", "Together these used 1.7 vCPU-hours."]}}